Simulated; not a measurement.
{"formula": "CrF5", "space_group": "C2/c", "property": "magnetic ordering temperature, exchange couplings and magnons", "method": {"name": "r²SCAN+U+rVV10 (U = 1 eV on Cr) fit to collinear orders' energies, with a classical Monte Carlo", "program": "The DFT code and UppASD 6.0.2", "known_error": "On oxides and fluorides with a U it was mostly too low, and came within a quarter of the measured ordering temperature for 7 of 9 in our first test but only 1 of 11 in a second, where it gave 0.1 to 2 times the measured one, and it was far too high for a ferromagnetic iodide."}, "notes": ["These values belong to the calculated collinear order, which may well not be the real one, and another order would have others.", "The couplings are from the energies of collinear orders, with the relaxed crystal held. 19 runs were made, in cells of up to 48 atoms. The k-meshes have 36 to 72 points.", "The Curie–Weiss temperature is much rougher than an ordering temperature, and can have the wrong sign where couplings compete.", "A coupling's neighbours are the number of such pairs that an atom of its first site has, on average.", "With the same couplings, quantum spins S would have mean-field and Curie–Weiss temperatures (S + 1)/S times as large as these classical ones.", "With a U the couplings and magnons may still be too strong. Classical spins order too low, which can hide that in the temperature.", "The remaining notes are on the crystal's structure and ground state.", "In our tests on five chlorides and bromides, the gap in r²SCAN with a U was up to 1.5 eV too narrow. We have tested no fluoride, whose gap may be several eV too narrow.", "r²SCAN+U+rVV10 can choose the wrong magnetic order, or give one to a crystal that really has none."], "caution": "The crystal's structure or ground state is in some doubt; see the notes after the results.", "values": {"curie_temperature_K": 10, "mean_field_temperature_K": 14, "curie_weiss_temperature_K": 14, "model_keeps_the_order": true, "magnon_bandwidth_meV": 13, "spin_wave_stiffness_meV_Å2": 24, "exchange_stiffness_pJ_per_m": 0.13, "mean_spins_with_what_they_induce_μB": {"Cr": 1.0}, "chief_couplings": [{"pair": "Cr–Cr", "distance_Å": 3.51, "neighbours": 2, "J_meV": 0.94}, {"pair": "Cr–Cr", "distance_Å": 4.85, "neighbours": 2, "J_meV": 0.18}, {"pair": "Cr–Cr", "distance_Å": 4.99, "neighbours": 2, "J_meV": 0.18}, {"pair": "Cr–Cr", "distance_Å": 5.14, "neighbours": 2, "J_meV": 0.37}, {"pair": "Cr–Cr", "distance_Å": 5.14, "neighbours": 2, "J_meV": 0.08}, {"pair": "Cr–Cr", "distance_Å": 5.64, "neighbours": 4, "J_meV": 0.03}, {"pair": "Cr–Cr", "distance_Å": 6.75, "neighbours": 4, "J_meV": 0.01}, {"pair": "Cr–Cr", "distance_Å": 6.84, "neighbours": 2, "J_meV": 0.0}, {"pair": "Cr–Cr", "distance_Å": 7.03, "neighbours": 2, "J_meV": 0.02}]}, "structure": {"cell": {"a": 4.994, "b": 8.975, "c": 6.844, "beta": 109.12}, "sites": [["Cr", "4c", 0.25, 0.25, 0], ["F", "4e", 0, 0.6723, 0.25], ["F", "8f", 0.0254, 0.1551, 0.4561], ["F", "8f", 0.1781, 0.4, 0.1317]], "relaxed_in": "r²SCAN+U+rVV10 (U = 1 eV on Cr)", "starting_structure": "a calculated one from the Materials Project"}, "ground_state": {"method": "r²SCAN+U+rVV10", "program": "dft", "energy_above_hull_meV_per_atom": 57, "magnetic_order": "ferromagnetic", "kind_of_order_is_decided_in_this_method": false}, "notes_on_the_results": {"notes": ["They are fitted to E = −Σ J e·e over pairs of unit vectors, so a positive J favours parallel spins. There are 9 couplings, out to 7.0 Å, which take in those of longer bonds. The fit misses the energies by 0.00 meV per spin, where those energies span 3.1 meV per spin.", "All of one atom's couplings add up to: Cr +3.71 meV.", "In the model this order is stable against every small turn, so no spiral, canting or other order lies lower.", "The magnons are from linear spin-wave theory without anisotropy. Their stiffness is the geometric mean of three principal values that run from 21 to 31 meV Å².", "The remaining notes are on the crystal's structure and ground state.", "The crystal's relaxation began in space group P2_1/c with 24 atoms in the primitive cell, and ended within 0.03 Å of the higher symmetry of space group C2/c.", "The crystal lies 57 meV per atom above another structure of this formula, one from the Materials Project in space group Pbcm.", "The magnetic order is undecided, since the lowest states are too close to rank with confidence.", "The gap depends on the order: in r²SCAN+U+rVV10 and on the same k-points, another state, with opposed spins and no net moment, has a gap that is 0.08 eV wider."]}, "run_times": {"this_property": ["r²SCAN+U+rVV10 single point, 19 runs (spin-polarised): from 14 s (24 atoms, 72 k-points) to 55 s (48 atoms, 36 k-points) on 16 vCPUs, summing to 11 min.", "UppASD, classical Heisenberg Monte Carlo temperature scan with the model's ground state and spin waves (4 spins and 44 couplings per cell, supercells of some thousands of spins): 21 s on 16 vCPUs (AMD EPYC).", "Together these used 3.1 vCPU-hours."]}}